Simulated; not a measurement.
{"formula": "K2Ca6Si4O15", "space_group": "P2/c", "property": "point defect", "of": {"defect": "K vacancy"}, "method": {"name": "r²SCAN supercell at one k-point, searched from several starting structures in PBEsol, corrected for its size, and set against HSE06's band edges", "program": "VASP 6.6.1, with our DFT code for the band edges and the permittivity, and pydefect 0.10.1 for the correction", "known_error": "This sort of defect wasn't checked systematically, but donors' levels deeper than 0.1 eV were 0.4 eV from measured ones on average, and anion vacancies' 0.6 eV, and localised holes were up to 0.8 eV too deep; formation energies were 0.5 eV off for Schottky and Frenkel pairs, nearly all in halides, and a like calculation of neutral oxygen vacancies was 0.8 eV off."}, "notes": ["Charges from +1 to −1 were calculated, in a supercell of 108 atoms whose images lie 9.2 Å apart. There, at one mean-value k-point, away from Γ, VASP relaxed five defect structures with PBEsol, and then, with r²SCAN, the best at each charge that the defect held. A relaxation stops, often at its first step in the second functional, once it is predicted to gain under 4 meV more in the first or 8 meV in the second, and that gain is counted. One that runs out of steps may have up to 50 meV left. The size correction (after Kumagai and Oba) uses a static permittivity of 8.8 to 10.5 by axis.", "The remaining notes are on the crystal's structure and ground state.", "The gap in r²SCAN is typically 20 to 30% too narrow, by our tests."], "caution": "Some of these results are doubtful; see the notes after them.", "values": {"host_band_gap_eV": 6.66, "stable_charges": [0, -1], "further_charges_may_be_stable": true, "transition_levels": [{"charges": "0/-1", "above_valence_band_eV": 1.51, "below_conduction_band_eV": 5.14, "kind": "hole localised at the defect"}], "formation_energy_with_fermi_level_at_valence_band_top_eV": {"0": 1.78, "-1": 3.29}, "formation_energy_with_fermi_level_in_mid_gap_eV": -0.04, "growth_for_these_energies": {"favours_the_defect": "most", "chemical_potentials_from_elements_at_0_K_eV": {"K": -2.25}, "in_equilibrium_with": ["O₂ gas at 1000 K and 1 bar", "solid Ca₂SiO₄ from the Materials Project", "solid K₂Ca₃Si₃O₁₀ from the Materials Project"]}, "opposite_growth": {"chemical_potentials_from_elements_at_0_K_eV": {"K": 0.0}, "in_equilibrium_with": ["elemental K"], "adds_to_formation_energy_eV": 2.25}, "unpaired_electrons": {"0": 1, "-1": 0}, "capture_of_a_carrier": {"charge_before": 0, "captures": "electron", "zero_phonon_line_eV": 5.15, "relaxation_energy_eV": 1.38, "mean_phonon_energy_meV": 67, "huang_rhys_factor": 20.5, "classical_barrier_to_nonradiative_capture_eV": 2.56, "emission_peak_if_radiative_eV": 3.76, "emission_width_at_300_K_eV": 0.77}}, "structure": {"cell": {"a": 7.381, "b": 5.544, "c": 17.156, "beta": 90.33}, "sites": [["K", "4g", 0.0265, 0.2474, 0.417], ["Ca", "2e", 0, 0.7034, 0.25], ["Ca", "2f", 0.5, 0.6505, 0.25], ["Ca", "4g", 0.2455, 0.261, 0.5909], ["Ca", "4g", 0.4898, 0.2342, 0.4194], ["Si", "4g", 0.2241, 0.2114, 0.2369], ["Si", "4g", 0.2673, 0.2492, 0.9341], ["O", "2e", 0, 0.2574, 0.25], ["O", "4g", 0.0726, 0.252, 0.8876], ["O", "4g", 0.2464, 0.072, 0.7156], ["O", "4g", 0.2751, 0.0256, 0.9979], ["O", "4g", 0.2732, 0.3903, 0.1646], ["O", "4g", 0.2935, 0.4937, 0.9867], ["O", "4g", 0.3224, 0.3141, 0.3129], ["O", "4g", 0.4473, 0.2075, 0.8806]], "relaxed_in": "r²SCAN", "starting_structure": "a calculated one from the Open Quantum Materials Database"}, "ground_state": {"method": "r²SCAN", "program": "our DFT code", "energy_above_hull_meV_per_atom": 0, "magnetic_order": "none"}, "notes_on_the_results": {"notes": ["Aligned by the mean electrostatic potential, HSE06's valence-band top lies 0.80 eV below r²SCAN's, and its conduction-band bottom 0.21 eV above r²SCAN's, whose gap is 5.65 eV with the supercell's settings. Unless it is said below, a deep level stays put while those edges move, so its depth changes by that edge's shift.", "At the level (0/−1) the hole is localised on a single O (one with 3 Ca and 1 Si neighbours). Its energy is taken from the orbital that it empties, in the distorted cell with that orbital filled, since r²SCAN would spread it out, and moves with the valence-band top from r²SCAN to HSE06. It isn't known whether the defect can turn positive, since no starting structure put a second hole into the first one's distortion.", "At a charge of −1, its 9 nearest O (at first 2.71 to 3.20 Å away) move about 0.05 Å outwards, and its 2 nearest Si (at first 3.22 to 3.29 Å away) move by under 0.05 Å on average. At a charge of 0 the defect has the localised hole. 67% of its orbital is on one O, with 23% on another O nearby. The first O's bond to Si, of 1.64 Å, lengthens by 0.03 Å, and its 3 bonds to Ca, of 2.36 to 2.53 Å, lengthen by between 0.11 and 0.29 Å.", "At a charge of 0 the defect can capture an electron from the conduction-band bottom, which frees 5.15 eV. The atoms then move, by 2.9 amu^½ Å in mass-weighted distance, and give 1.38 eV to phonons, so the emission peaks at 3.76 eV. Of that relaxation, 0.34 eV is the correction for the cell's size, mostly for the ions' polarisation beyond it. The motion and its forces are only those within the cell. By the forces that set off that motion, the phonons' mean energy is 67 meV, and so the Huang–Rhys factor is 20. That makes the band 0.72 eV wide at half its height in the cold, and 0.77 eV at 300 K. The two states' parabolas cross 2.6 eV up, which is the classical barrier to capture without light. Any error in HSE06's gap passes into these energies. Stiff modes rule the phonons' mean energy, so the Huang–Rhys factor is a lower bound. The electron is taken from its band's edge, though by this method it first traps itself in this crystal, by 0.37 eV, which would lower the zero-phonon line by as much. In our tests in GaN, this method's emission peaks were 0.15 to 0.9 eV too low.", "By this method a hole also traps itself in the perfect crystal, by 0.96 eV, so no more than the rest of its depth binds it to the defect.", "O₂ is taken as no richer than at 1000 K and 1 bar, and all else is at 0 K. With the Fermi level less than 3.37 eV below the conduction-band bottom its energy is below zero, so it would form until it had pushed the Fermi level back.", "HSE06 often makes so wide a gap too narrow, by a few tenths of an eV or, in the widest, by over 2 eV, so levels may lie further from one edge or both than is given, and one just inside the true gap may be missed. The edges' error also passes into the formation energies of charged states, and of those with a shallow or localised carrier."]}, "run_times": {"this_property": ["Our DFT code, r²SCAN single point (54 atoms, 12 k-points): 25 s on 4 vCPUs (AMD EPYC).", "Our DFT code, HSE06 single point with band energies (54 atoms, 8 k-points, bands at 3 k-points): 7.2 min on 16 vCPUs (AMD EPYC).", "Our DFT code, r²SCAN single point with band energies (54 atoms, 24 k-points, bands at 4 k-points): 17 s on 16 vCPUs (AMD EPYC).", "Our DFT code, r²SCAN DFPT Γ-point phonons, permittivity and Born charges with their ground state (54 atoms, 12 k-points, further k-points of its own for the field's response): 3.1 min on 16 vCPUs (AMD EPYC).", "pydefect, finite-size charge corrections, 14 runs: 2 to 5 s each on 4 vCPUs, summing to 49 s.", "Its runs, timed or not, include those on the perfect crystal, and any on an element, but not those behind its hull of competing phases."]}}